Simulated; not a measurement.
{"property": "capture of carriers at a defect's level", "host": "α-quartz SiO₂", "formula": "SiO2", "space_group": "P3_221", "defect": "B on a site of Si next to Zr on a site of Si", "symbol": "B_Si–Zr_Si", "level": "(0/-1)", "series": ["Capture at the levels of B_Si–Zr_Si in α-quartz SiO₂", "Capture at the (0/-1) level of B_Si in α-quartz SiO₂, alone and with a neighbouring defect", "Capture at the (0/-1) level of Zr_Si in α-quartz SiO₂, alone and with a neighbouring defect"], "method": "Every value is calculated by DFT, and not measured, in our plane-wave PAW DFT code. Each is under its method's name: the screened hybrid HSE06; DD-r²SCAN, which is r²SCAN with a share of 1/ε∞ = 0.417 of unscreened exact exchange; the middle-range hybrid HISS; or plain r²SCAN, whose gap is too narrow. The cell has 144 sites, on r²SCAN's lattice, with one mean-value k-point and smooth cutoffs centred on 510 eV (HSE06 and HISS) and 540 eV (DD-r²SCAN and r²SCAN). Each charge's start came from a search of many sites, shapes and spins in r²SCAN and HSE06, on an earlier build. HSE06 relaxed those starts. To find two states that a downhill path joins, one charge's structure is then given the other charge and relaxed. Each method relaxed both states at those spins, and followed each along the line through the minima, with closed shells kept unpolarised. Lower electronic states were searched for at both minima's structures, and not at the other points. The points take a looser SCF tolerance than the default, which moved a test's energy by under 0.2 meV. Where the carrier leaves its orbital on the defect, the difference of the two curves is extended as a straight line. Levels have Kumagai and Oba's correction (Phys. Rev. B 89, 195205), and count from that method's own band edges. The ions beyond the cell are added, as a second vibration that a point charge displaces, to the relaxation energies, Huang–Rhys factors, light, barriers and cross-sections. Cross-sections follow Alkauskas, Yan and Van de Walle (Phys. Rev. B 90, 075202), on each method's anharmonic curves. All take HSE06's electron–phonon coupling with the bands within 26 meV of the edge, uncorrected for the cell's charge, and a point charge's Sommerfeld factor at HSE06's harmonic mean mass. That analysis is by our own code. There is no spin–orbit coupling, dispersion term, vibrational entropy or narrowing of the gap by vibrations.", "lab_check": {"result": "This kind missed most of the marks that were set before it was compared with measurements. Only its levels passed. The figures are HSE06's, mostly for Si, Ge and GaN, and no gate oxide or silicon nitride was checked.", "levels": "Passed in HSE06 and DD-r²SCAN, and missed in the other two. 55 of 57 were found, and missed by 0.13 eV on average (10% of the gap), and by up to 0.67. DD-r²SCAN's missed by 0.13, HISS's by 0.18 and r²SCAN's by 0.28. Differences within a host missed by 0.14 eV, which is 90% of their mean size, though those over 0.2 eV had the right sign in 93% of pairs. The only three in oxides (Ga₂O₃ and ZnO) were all about 0.4 eV too shallow (34 to 71% of their depth). HSE06's gaps of GaN and AlN are 8% too narrow, and the other hybrids' 5 to 16% too wide. Oxides' gaps may be further off.", "relaxation_energies": "Missed. 20 were too large by 0.17 eV on average (53% of the measured mean), as an offset and not a factor, and the other hybrids' were larger still. In GaN about 0.07 eV of that comes from how the measured ones are defined. Changes within a host were good to 28%, and those over 0.1 eV had the right sign in 96% of pairs. Ten phonon energies were 37% too low, largely as they leave out the ions beyond the cell.", "light": "Missed. All 16 energies were too low, by 0.45 eV on average (17%; DD-r²SCAN's missed by 12% and HISS's by 11%) and by up to 1.3 in ZnO, though changes over 0.2 eV within a host all had the right sign. Ten widths in GaN were within 11% on average, but their order was unreliable.", "cross_sections": "Missed badly. 30 of 44 got a value. The 16 that release under three times their relaxation energy were off by a median factor of 10, and by up to 10⁵. The other 14 were off by a median factor of about 6,000, and by up to 10¹⁰ or more, nearly all too low, as were all 7 at attractive centres.", "barriers": "Missed. The cross-sections' own had a value for only 11, which missed by 0.02 eV on average, or as much as their size. Of the 16 classical barriers on the curves, 8 were under 0.1 eV, and the rest were 0.12 to 2.3 eV. So a high barrier or a small cross-section here doesn't show that the real capture is slow."}, "known_error": "A random sample, of 69 levels of 25 defects, was repeated in HSE06 in a cell about twice as large, at one k-point. In gaps over 2 eV the levels moved by 0.3% of the gap on average, the relaxation energies by 1.5% of their mean and the barriers by 5% of theirs. In narrower gaps those were 1.3%, 7% and 27%, the last mostly in a few cases. Cross-sections typically moved under twofold, but at worst by over 10⁵ (in Ge). By the later, fuller set of those repeats, about one in nine distances between the minima, and one in seven Huang–Rhys factors, moved by 10% or more. Searching 26 crossings in all coordinates changed their barriers by about 20% of their mean, and lowered 5 by over 0.1 eV. In a small cell, VASP's HSE06 repeated 172 sums of the two relaxation energies to 0.3% of their mean in the wider gaps, and to 0.5% in the narrower. In one more it ended in another electronic state, and was 55% higher. A barrier that rests on an extended curve is rough. Searching 61 defects again, with three times the random moves, found a lower state at 7 of their 183 stable charges (4%).", "definitions": "Q is the mass-weighted distance along the straight line from the higher charge's minimum (x = 0) to the lower's (x = 1). A charge's relaxation energy is its energy at the other's structure above its own minimum. Its phonon energy is from the cell's curvature along Q about that minimum, and its Huang–Rhys factor counts the phonons in its relaxation. A barrier on the curves is the least classical energy at which the two states meet, with the carrier at its band's edge. Tunnelling or a crossing off the line can make a real activation energy far lower, and a repulsive centre's field adds to it. Marcus's is (released − λ)²/4λ, for the mean relaxation energy λ, where the two are within twofold. A capture is inverted if it releases more than the final charge's relaxation energy. Light's energies are vertical ones, between the level and that band's edge. They're given where they lie in the gap and both charges keep the carrier on the defect, and don't show that it glows. A width is at half height, for a Gaussian. It takes one vibration along the line for all those in the cell, and so is narrower than they would give wherever soft and stiff ones both take part. A cross-section is for direct capture by many phonons alone, into one final structure, and is the coefficient over √(3kT/m), with the density-of-states mass. It leaves out capture through excited or hydrogen-like states, other vibrations, Auger capture and light, so a real one can be far larger. The carrier is taken to be in its band, though many oxides trap holes by themselves. A host's atom between the sites, with an empty site beside it, has sometimes just swung aside by about 1 Å, with its bonds whole. A small v is a vacancy.", "notes_with_values_in_HSE06_unless_they_name_another_method": ["Some of these results are doubtful; see the notes after them."], "band_gap_eV": {"HSE06": 7.82, "DD-r²SCAN": 10.58, "HISS": 8.97, "r²SCAN": 6.61}, "level_above_valence_band_eV": {"HSE06": 2.07, "DD-r²SCAN": 3.78, "HISS": 2.64, "r²SCAN": 1.32}, "distance_between_the_minima_u½Å": {"HSE06": 3.63, "DD-r²SCAN": 5.01, "HISS": 5.16, "r²SCAN": 3.21}, "longest_move_of_an_atom_Å": {"HSE06": 0.36, "DD-r²SCAN": 0.48, "HISS": 0.48, "r²SCAN": 0.31}, "part_of_each_relaxation_energy_from_ions_beyond_the_cell_eV": 0.33, "states": [{"charge": 0, "net_spin_μB": 1, "structure_in_HSE06": "One B lies on a 4-fold site of Si, with 4 O at 1.40 to 1.49 Å. One Zr lies 0.34 Å from a 4-fold site of Si, with 5 O at 1.91 to 2.86 Å. Those two atoms are 2.97 Å apart.", "relaxation_energy_eV": {"HSE06": 1.13, "DD-r²SCAN": 1.56, "HISS": 1.45, "r²SCAN": 0.78}, "phonon_energy_meV": {"HSE06": 26, "DD-r²SCAN": 22, "HISS": 21, "r²SCAN": 25}, "Huang_Rhys_factor": {"HSE06": 33.0, "DD-r²SCAN": 58.0, "HISS": 55.0, "r²SCAN": 20.0}}, {"charge": -1, "net_spin_μB": 0, "structure_in_HSE06": "One B lies on a 4-fold site of Si, with 4 O at 1.45 to 1.48 Å. One Zr lies 0.30 Å from a 4-fold site of Si, with 4 O at 1.88 to 1.96 Å. Those two atoms are 3.05 Å apart.", "relaxation_energy_eV": {"HSE06": 1.77, "DD-r²SCAN": 1.74, "HISS": 1.75, "r²SCAN": 1.55}, "phonon_energy_meV": {"HSE06": 31, "DD-r²SCAN": 22, "HISS": 22, "r²SCAN": 32}, "Huang_Rhys_factor": {"HSE06": 49.0, "DD-r²SCAN": 65.0, "HISS": 67.0, "r²SCAN": 40.0}}], "electron_capture": {"reaction": "B_Si–Zr_Si(0) + e⁻ → B_Si–Zr_Si(-1)", "centre": "neutral", "energy_released_eV": {"HSE06": 5.75, "DD-r²SCAN": 6.8, "HISS": 6.33, "r²SCAN": 5.29}, "barrier_on_the_curves_eV": {"DD-r²SCAN": "over 2.5", "HISS": "over 2.5"}, "Marcus's_barrier_eV": {"HSE06": "over 2.5", "DD-r²SCAN": "over 2.5", "HISS": "over 2.5", "r²SCAN": "over 2.5"}, "emitted_light_eV": {"HSE06": 3.98, "DD-r²SCAN": 5.06, "HISS": 4.58, "r²SCAN": 3.74}, "its_width_at_0_K_eV": {"HSE06": 0.69, "DD-r²SCAN": 0.62, "HISS": 0.61, "r²SCAN": 0.69}, "absorbed_light_that_frees_the_carrier_eV": {"HSE06": 6.89, "DD-r²SCAN": 8.36, "HISS": 7.78, "r²SCAN": 6.07}, "doubts_on_the_cross_section": "In HSE06 the capture releases over three times its relaxation energy, where one vibration gives far too little, and other routes usually take over.", "direct_multiphonon_cross_section_at_300_K_cm²": {"HSE06": "under 1e-24", "DD-r²SCAN": "under 1e-24", "HISS": "under 1e-24", "r²SCAN": "under 1e-24"}, "in_HSE06": {"coupling_eV_per_u½Å": 0.07, "coupling_taken_at": "B_Si–Zr_Si(-1)", "Sommerfeld_factor_at_300_K": 1.0}}, "hole_capture": {"reaction": "B_Si–Zr_Si(-1) + h⁺ → B_Si–Zr_Si(0)", "centre": "attractive", "energy_released_eV": {"HSE06": 2.07, "DD-r²SCAN": 3.78, "HISS": 2.64, "r²SCAN": 1.32}, "barrier_rests_on_an_extended_curve_in": "DD-r²SCAN, HISS and r²SCAN", "barrier_on_the_curves_eV": {"HISS": "0.3 to 0.4, by where the extension begins"}, "Marcus's_barrier_eV": {"HSE06": 0.07, "DD-r²SCAN": 0.69, "HISS": 0.17, "r²SCAN": 0.01}, "emitted_light_eV": {"HSE06": 0.94, "DD-r²SCAN": 2.22, "HISS": 1.19, "r²SCAN": 0.54}, "its_width_at_0_K_eV": {"HSE06": 0.51, "DD-r²SCAN": 0.57, "HISS": 0.54}, "absorbed_light_that_frees_the_carrier_eV": {"HSE06": 3.84, "DD-r²SCAN": 5.52, "HISS": 4.4, "r²SCAN": 2.87}, "doubts_on_the_cross_section": "With the coupling at B_Si–Zr_Si(-1) instead, HSE06 gives 5.8e-17 cm². An attractive centre often captures much faster through its hydrogen-like states. A value over 1.0e-14 cm² passes what s-wave scattering allows at 300 K, so it only shows that the capture is very fast.", "direct_multiphonon_cross_section_at_300_K_cm²": {"HSE06": 2.7e-15, "DD-r²SCAN": 1.1e-20, "r²SCAN": 7e-14}, "its_range_among_the_hybrids_in_decades": 5.4, "in_HSE06": {"coupling_eV_per_u½Å": 0.015, "coupling_taken_at": "B_Si–Zr_Si(0)", "Sommerfeld_factor_at_300_K": 63.0, "coefficient_at_300_K_cm³_per_s": 1.5e-08, "cross_section_cm²": {"150 K": 4.3e-15, "450 K": 2.6e-15}, "its_activation_energy_near_300_K_eV": -0.01}}, "agreement_between_methods": {"the_level_lies": {"in the gap's lower half": "HSE06, DD-r²SCAN, HISS and r²SCAN"}, "the_lower_barrier_on_the_curves_is": {"the hole's": "HSE06, DD-r²SCAN and r²SCAN"}, "the_electron's_capture_is": {"inverted": "HSE06, DD-r²SCAN, HISS and r²SCAN"}, "the_hole's_capture_is": {"inverted": "HSE06, DD-r²SCAN, HISS and r²SCAN"}, "range_of_λ_among_the_hybrids_as_percent_of_its_mean": 12}, "atoms_in_HSE06": {"orbital_that_takes_the_carrier": "By Löwdin's projections at x = 0.5 and one k-point, which can make like atoms differ, it has 51% on O3 (mostly p), 31% on O4 (mostly p), 5% on Zr1 (mostly d) and 5% on O1 (mostly p), and 0% on the half of the atoms that is furthest from the defect.", "bonds_and_near_distances_that_change_most_Å_from_0_to_-1": ["O2–Zr1 2.862 → 3.210", "O3–O4 2.09 → 2.35", "O3–Zr1 2.057 → 1.877", "O1–B1 1.398 → 1.459", "O4–Si2 1.644 → 1.589", "O6–Zr1 1.915 → 1.957", "Si1–O2 1.625 → 1.588"], "columns": "atom | place at x = 0, in Å from the defect's middle | move to x = 1, in Å | moments at x = 0 and 1, in μB | Bader charges likewise", "nearest_atoms": ["Zr1 | 0.49 -1.06 -0.92 | -0.05 -0.07 -0.04 | 0.02 0.00 | 2.71 2.69", "O1 | -1.22 0.90 2.10 | 0.01 -0.12 -0.11 | 0.01 0.00 | -1.65 -1.65", "O2 | 0.94 0.90 1.12 | 0.05 0.29 0.06 | 0.00 0.00 | -1.65 -1.65", "O3 | -0.97 0.17 -0.15 | 0.30 0.03 -0.10 | 0.55 0.00 | -1.05 -1.41", "O4 | -0.76 2.24 0.05 | -0.11 0.25 0.24 | 0.36 0.00 | -1.35 -1.65", "O5 | 1.65 -1.94 0.32 | 0.01 0.03 0.02 | 0.00 0.00 | -1.48 -1.52", "O6 | 1.63 -0.50 -2.36 | -0.02 -0.05 -0.06 | 0.01 0.00 | -1.48 -1.52", "O7 | -0.49 -2.47 -1.78 | -0.12 -0.09 -0.02 | 0.00 0.00 | -1.48 -1.52", "Si1 | 1.96 0.70 2.36 | -0.02 0.10 0.02 | 0.00 0.00 | 3.34 3.34", "Si2 | -1.74 2.93 -1.08 | 0.03 0.04 0.11 | 0.01 0.00 | 3.34 3.34"]}, "curves_in_HSE06": {"columns": "x | Q in u½Å | the cell's energy in eV above its own minimum, of B_Si–Zr_Si(0) | of B_Si–Zr_Si(-1). Brackets mark a point that the curve leaves out, as one charge's electrons are changing their state there or before it, and a dash one that wasn't obtained.", "points": ["-1.50 | -5.46 | 2.602 | 7.505", "-1.10 | -4.00 | 1.398 | 5.604", "-0.73 | -2.63 | 0.603 | 3.966", "-0.36 | -1.32 | 0.151 | 2.588", "0.00 | 0.00 | 0.000 | 1.442", "0.25 | 0.91 | 0.067 | 0.829", "0.50 | 1.81 | 0.255 | 0.376", "0.75 | 2.72 | 0.523 | 0.096", "1.00 | 3.63 | 0.801 | 0.000", "1.30 | 4.73 | 1.208 | 0.145", "1.62 | 5.87 | (1.839) | 0.603", "1.94 | 7.03 | (2.754) | 1.400", "2.28 | 8.26 | – | 2.595"]}, "host_crystal": {"primitive_cell_Å": ["4.9192 0.0000 0.0000", "-2.4596 4.2602 0.0000", "0.0000 0.0000 5.4160"], "supercell_matrix": [[-2, 1, 0], [-2, -3, 0], [2, 1, 2]], "nearest_image_Å": 13, "means_over_directions_in_r²SCAN": {"optical_permittivity": 2.4, "static_permittivity": 4.5, "mean_longitudinal_optical_phonon_meV": 124}, "masses_of_one_band_and_valley_in_HSE06": {"electron": {"density_of_states": 0.49, "harmonic_mean": 0.49}, "hole": {"density_of_states": 4.2, "harmonic_mean": 3.0}}}, "notes_on_the_results": {"notes_with_values_in_HSE06_unless_they_name_another_method": ["A level that involves a strongly relaxed state can depend on the cell. "]}, "run_times": ["HSE06 relaxation and search for lower electronic states in our DFT code, 3 runs (144 atoms): 17 to 22 s each on one H100.", "HSE06 in our DFT code: both charges' relaxations, the points of both curves, and the searches for lower electronic states (144 atoms): 144 s on one H100.", "HSE06 relaxation of the perfect supercell, and band edges in the primitive cell, in our DFT code (144 atoms): 15 s on one H200.", "HSE06 electron–phonon couplings with the band edges in our DFT code (144 atoms): 142 s on one H100.", "DD-r²SCAN in our DFT code: both charges' relaxations, the points of both curves, and the searches for lower electronic states (144 atoms): 306 s on one H100.", "DD-r²SCAN relaxation of the perfect supercell, and band edges in the primitive cell, in our DFT code (144 atoms): 14 s on one H200.", "HISS in our DFT code: both charges' relaxations, the points of both curves, and the searches for lower electronic states (144 atoms): 242 s on one H100.", "HISS relaxation of the perfect supercell, and band edges in the primitive cell, in our DFT code (144 atoms): 24 s on one H200.", "r²SCAN in our DFT code: both charges' relaxations, the points of both curves, and the searches for lower electronic states (144 atoms): 571 s on 32 vCPUs (AMD EPYC 9755).", "r²SCAN relaxation of the perfect supercell, and band edges in the primitive cell, in our DFT code (144 atoms): 10 s on 32 vCPUs (AMD EPYC)."]}